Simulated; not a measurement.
{"material": "SrGe2", "space_group": "P-3m1 (164)", "method": "Plane-wave PAW DFT in our DFT code, on a perfect, fully ordered crystal, which may really be disordered, or stable only at another pressure or temperature. The main method, r²SCAN, relaxed it at 0 K within its space group, and searched its primitive cell for a lower electronic or magnetic state. Its Fermi surface is in r²SCAN, PBEsol, LAK (the meta-GGA of Lebeda, Aschebrock and Kümmel), HSE06 and r²SCAN with spin–orbit coupling, all from that structure and any moments, with no further search. Spin–orbit coupling is left out unless it's named. The interpolated bands were cut into sheets at a row of energies, for a thermal mean at 295 K, and Chambers's formula was summed over the electrons' semiclassical orbits on them, without magnetic breakdown. Except in any section on phonons, the scattering isn't calculated. Every state is assumed to have either the same mean free path λ or the same relaxation time, whose size then cancels from the weak-field Hall coefficient.", "definitions": "The Hall tensor R is that of E = (R B) × J, and is negative for electrons. Its mean is a third of its trace. The Hall density is 1/|eR|, from that mean, and counts the carriers only for a single round pocket. ρλ is the resistivity times an equal path, and its mean is that of the mean conductivity. The Hall mobility is the size of the mean R over the mean resistivity, so in an anisotropic metal it mixes directions. It's left out where the anisotropy is extreme, or puts it above the mobility for every choice of axes. The ballistic conductance is per area of the named plane. x lies along a, y in the plane of a and b, and z at right angles to both.", "tests": "Our tests, as shares of a Hall tensor's largest component (or of 0.5e-10 m³/C, if that is more), for assumed scattering: in the main method, finer meshes and sheets moved about 4,000 metals' tensors at 0 K by a median 0.3%, about one in 100 by over 10%, and the worst by 56%. Our own sum over the triangles stands in for the orbits where the usual sheets failed, where ρλ differs over tenfold between directions, or where the tensors at 0 and 295 K lie very far apart. In PBEsol, VASP with BoltzTraP2 repeated 131 cells of up to 8 atoms within a median 2.5% for equal paths and 5% for equal times, though a tenth were over about 20% off, and the worst 73%. The finer settings moved the mean transverse magnetoresistance at 100 T nm by a median 0.3% of itself and up to 20%, where it's over 0.001%. HSE06's k-mesh is twice as coarse as the others', and neither it nor the phonons' meshes were tested.", "lab_check": "Our Hall coefficients missed their lab check, which was fixed beforehand for equal paths. In 15 nonmagnetic compounds at room temperature, two of them silicides and none an aluminide, the main method's differed from the measured ones by a median 59%, with one sign wrong, and 5 of 14 elements' signs were wrong too. For equal times the compounds' differed by 57%, with no sign wrong. With the phonons' own scattering they differed by 39%, with no sign wrong, in the 14 that gave a value. Most of the measurements are of films or were read off figures, and three doubtful ones were left out. Other studies of three of our worst misses, which we looked for only afterwards, differ from those used by up to tenfold and lie nearer to ours, so these figures may overstate our errors up to twofold.", "series": ["The Ge–Sr system: Hall coefficients"], "doubts": ["Some of these results are doubtful; see the notes after them."], "with_the_phonons'_scattering": {"method": "The linearised Boltzmann equation was solved at 295 K, at each functional's own 0 K lattice and without spin–orbit coupling, with harmonic phonons and their couplings from density-functional perturbation theory. It leaves out thermal expansion, anharmonicity, defects and all other scattering. The mean free path is ρλ over the resistivity, averaged over three axes.", "by_method": {"r²SCAN": {"Hall_coefficient_1e-10_m3_C": {"field along a": 153.0, "field along c": 89.8, "mean": 132.0}, "resistivity_uohm_cm": {"along a": 44.1, "along c": 121.0, "mean": 55.9}, "mean_free_path_nm": 19.6, "Hall_mobility_cm2_V_s": 240.0, "cell_lengths_A": [4.124, 4.124, 5.164]}, "PBEsol": {"Hall_coefficient_1e-10_m3_C": {"field along a": 41.8, "field along c": 27.0, "mean": 36.9}, "resistivity_uohm_cm": {"along a": 34.9, "along c": 99.8, "mean": 44.5}, "mean_free_path_nm": 14.0, "Hall_mobility_cm2_V_s": 83.0, "cell_lengths_A": [4.111, 4.111, 5.059]}, "RPBE": {"Hall_coefficient_1e-10_m3_C": {"field along a": 120.0, "field along c": 111.0, "mean": 117.0}, "resistivity_uohm_cm": {"along a": 57.4, "along c": 149.0, "mean": 72.2}, "mean_free_path_nm": 12.1, "Hall_mobility_cm2_V_s": 160.0, "cell_lengths_A": [4.213, 4.213, 5.265]}}, "the_resistivity's_lab_check": "This method missed its lab check. At room temperature the main method differed from the measured phonon-limited resistivities of 10 compounds by a factor of 1.6 on average (7 too low). Studies of one compound can differ by 70%. It differed from 16 less certain values, most of which include defects' resistance, by a factor of 1.9 on average (15 too low)."}, "Hall_coefficient_at_295_K_for_assumed_scattering_1e-10_m3_C": {"r²SCAN": {"equal_mean_free_paths": {"field along a": -6.82, "field along c": -19.8, "mean": -11.2}, "equal_relaxation_times": {"field along a": 93.7, "field along c": 45.6, "mean": 77.7}}, "PBEsol": {"equal_mean_free_paths": {"field along a": -18.8, "field along c": -12.8, "mean": -16.8}, "equal_relaxation_times": {"field along a": 28.0, "field along c": 11.3, "mean": 22.4}}, "LAK": {"equal_mean_free_paths": {"field along a": -8.16, "field along c": -42.3, "mean": -19.5}, "equal_relaxation_times": {"field along a": 130.0, "field along c": 40.4, "mean": 100.0}}, "HSE06": {"equal_mean_free_paths": {"field along a": -11.0, "field along c": -37.9, "mean": -20.0}, "equal_relaxation_times": {"field along a": 103.0, "field along c": 27.6, "mean": 77.8}}, "r²SCAN with spin–orbit coupling": {"equal_mean_free_paths": {"field along a": -6.82, "field along c": -19.1, "mean": -10.9}, "equal_relaxation_times": {"field along a": 94.0, "field along c": 46.7, "mean": 78.2}}}, "its_mean_for_equal_paths": {"sign": "All 5 methods with a value have it negative, though they share that assumption.", "range_across_methods_1e-10_m3_C": 9.1, "as_percent_of_their_mean_size": 58.0, "equal_times_give_the_opposite_sign_in": ["r²SCAN", "PBEsol", "LAK", "HSE06", "r²SCAN with spin–orbit coupling"]}, "by_band_in_r²SCAN_for_equal_paths": {"about": "The bands near the Fermi level, upwards in energy, but for those with next to no part. Two that a screw axis sticks together on a face of the zone count as one.", "bands": [{"percent_of_the_conductivity": 49.5, "part_of_the_mean_Hall_coefficient_1e-10_m3_C": 67.4}, {"percent_of_the_conductivity": 50.5, "part_of_the_mean_Hall_coefficient_1e-10_m3_C": -78.5}]}, "magnetoresistance": {"about": "The rise of the resistivity in a field, in % and to no finer than 0.001, for equal paths. It depends only on the field times the path. A mean is over fields and currents along x, y and z. These values have no lab check.", "transverse_mean": {"r²SCAN": {"100 T nm": 3.3, "1000 T nm": 160.0}, "PBEsol": {"100 T nm": 2.6, "1000 T nm": 110.0}, "LAK": {"100 T nm": 3.4, "1000 T nm": 160.0}, "HSE06": {"100 T nm": 3.1, "1000 T nm": 150.0}, "r²SCAN with spin–orbit coupling": {"100 T nm": 3.3, "1000 T nm": 160.0}}, "longitudinal_mean": {"r²SCAN": {"100 T nm": 1.5, "1000 T nm": 39.0}, "PBEsol": {"100 T nm": 1.1, "1000 T nm": 33.0}, "LAK": {"100 T nm": 1.5, "1000 T nm": 38.0}, "HSE06": {"100 T nm": 1.4, "1000 T nm": 38.0}, "r²SCAN with spin–orbit coupling": {"100 T nm": 1.5, "1000 T nm": 40.0}}, "in_r²SCAN_at_100_T_nm": {"field along x": {"current along x": 1.0, "current along y": 2.5, "current along z": 2.5}, "field along y": {"current along x": 2.5, "current along y": 1.0, "current along z": 2.5}, "field along z": {"current along x": 4.9, "current along y": 4.9, "current along z": 2.5}}}, "Fermi_surface": {"r²SCAN": {"rho_lambda_1e-16_ohm_m2": {"along a": 85.0, "along c": 244.0, "mean": 109.0}, "mean_speed_1e5_m_s": 5.69, "ballistic_conductance_1e15_S_m2": {"(0001)": 0.0438, "(10-10)": 0.0801, "(11-20)": 0.0805, "(10-11)": 0.0695}}, "PBEsol": {"rho_lambda_1e-16_ohm_m2": {"along a": 53.3, "along c": 138.0, "mean": 67.0}, "mean_speed_1e5_m_s": 5.73, "ballistic_conductance_1e15_S_m2": {"(0001)": 0.0739, "(10-10)": 0.128, "(11-20)": 0.129, "(10-11)": 0.113}}, "LAK": {"rho_lambda_1e-16_ohm_m2": {"along a": 105.0, "along c": 282.0, "mean": 133.0}, "mean_speed_1e5_m_s": 5.62, "ballistic_conductance_1e15_S_m2": {"(0001)": 0.0369, "(10-10)": 0.0651, "(11-20)": 0.0652, "(10-11)": 0.0565}}, "HSE06": {"rho_lambda_1e-16_ohm_m2": {"along a": 89.6, "along c": 235.0, "mean": 113.0}, "mean_speed_1e5_m_s": 6.1, "ballistic_conductance_1e15_S_m2": {"(0001)": 0.0437, "(10-10)": 0.0766, "(11-20)": 0.0767, "(10-11)": 0.0666}}, "r²SCAN with spin–orbit coupling": {"rho_lambda_1e-16_ohm_m2": {"along a": 85.5, "along c": 246.0, "mean": 109.0}, "mean_speed_1e5_m_s": 5.65, "ballistic_conductance_1e15_S_m2": {"(0001)": 0.0435, "(10-10)": 0.0796, "(11-20)": 0.0801, "(10-11)": 0.0691}}}, "at_0_K": {"Hall_coefficient_1e-10_m3_C": {"r²SCAN": {"equal_mean_free_paths": {"field along a": -7.76, "field along c": -24.0, "mean": -13.2}, "equal_relaxation_times": {"field along a": 98.6, "field along c": 46.9, "mean": 81.3}}, "PBEsol": {"equal_mean_free_paths": {"field along a": -29.3, "field along c": -13.6, "mean": -24.0}, "equal_relaxation_times": {"field along a": 30.2, "field along c": 11.8, "mean": 24.1}}, "LAK": {"equal_mean_free_paths": {"field along a": -13.9, "field along c": -48.2, "mean": -25.3}, "equal_relaxation_times": {"field along a": 137.0, "field along c": 41.4, "mean": 105.0}}, "HSE06": {"equal_mean_free_paths": {"field along a": -10.1, "field along c": -43.0, "mean": -21.1}, "equal_relaxation_times": {"field along a": 108.0, "field along c": 27.5, "mean": 81.2}}, "r²SCAN with spin–orbit coupling": {"equal_mean_free_paths": {"field along a": -7.89, "field along c": -23.4, "mean": -13.1}, "equal_relaxation_times": {"field along a": 99.0, "field along c": 48.4, "mean": 82.1}}}, "largest_change_of_a_component_with_finer_meshes_and_sheets_in_r²SCAN": {"equal_mean_free_paths": {"1e-10_m3_C": 0.17, "percent_of_the_largest_component": 0.7}, "equal_relaxation_times": {"1e-10_m3_C": 0.044, "percent_of_the_largest_component": 0.0}}}, "copper_calculated_likewise": {"Hall_coefficient_at_295_K_1e-10_m3_C": {"with_the_phonons'_scattering": {"r²SCAN": -0.399, "PBEsol": -0.389, "RPBE": -0.477}, "equal_mean_free_paths": {"r²SCAN": -0.357, "PBEsol": -0.358, "LAK": -0.35, "HSE06": -0.375}, "equal_relaxation_times": {"r²SCAN": -0.452, "PBEsol": -0.453, "LAK": -0.444, "HSE06": -0.472}}, "transverse_magnetoresistance_at_100_T_nm_percent": {"r²SCAN": 0.027, "PBEsol": 0.027, "LAK": 0.027, "HSE06": 0.028}}, "structure_in_r²SCAN": {"conventional_cell": {"lengths_A": [4.1244, 4.1244, 5.1643], "angles_deg": [90.0, 90.0, 120.0]}, "primitive_vectors_A": [[4.1244, 0.0, 0.0], [-2.0622, 3.5718, 0.0], [0.0, 0.0, 5.1643]], "fractional_sites": [["Sr", 0.0, 0.0, 0.0], ["Ge", 0.3333, 0.6667, 0.4046], ["Ge", 0.6667, 0.3333, 0.5954]]}, "notes_on_the_results": {"doubts": ["The mean Hall coefficient's sign depends on the scattering: r²SCAN's for equal paths is the opposite of that for equal times and the phonons' own scattering in r²SCAN, PBEsol and RPBE, and so may be wrong.", "In r²SCAN its bands' parts of the mean Hall coefficient for equal paths nearly cancel, so unequal scattering could change even its sign.", "In r²SCAN its ρλ differs 2.9-fold between directions, so a polycrystal's Hall coefficient can lie far from this mean."]}, "run_times": ["r²SCAN relaxation of the crystal, with a search for lower electronic states, in our DFT code (3 atoms): 76 s on 32 vCPUs (Intel Xeon).", "r²SCAN Fermi sheets at 295 K, with their orbits in a magnetic field, in our DFT code (3 atoms): 53 s on 16 vCPUs (Intel Xeon).", "r²SCAN Fermi sheets at 0 K, with their orbits in a magnetic field, in our DFT code, 2 runs (3 atoms): 6 to 18 s each on 16 vCPUs (AMD EPYC).", "PBEsol Fermi sheets at 295 K, with their orbits in a magnetic field, in our DFT code (3 atoms): 76 s on 16 vCPUs (Intel Xeon).", "PBEsol Fermi sheets at 0 K, with their orbits in a magnetic field, in our DFT code (3 atoms): 9 s on 16 vCPUs (AMD EPYC).", "LAK Fermi sheets at 295 K, with their orbits in a magnetic field, in our DFT code (3 atoms): 56 s on 16 vCPUs (Intel Xeon).", "LAK Fermi sheets at 0 K, with their orbits in a magnetic field, in our DFT code (3 atoms): 15 s on 16 vCPUs (Intel Xeon).", "HSE06 Fermi sheets at 295 K, with their orbits in a magnetic field, in our DFT code (3 atoms): 33 s on 16 vCPUs (Intel Xeon).", "HSE06 Fermi sheets at 0 K, with their orbits in a magnetic field, in our DFT code (3 atoms): 14 s on 16 vCPUs (AMD EPYC).", "r²SCAN with spin–orbit coupling Fermi sheets at 295 K, with their orbits in a magnetic field, in our DFT code (3 atoms): 110 s on 16 vCPUs (Intel Xeon).", "r²SCAN with spin–orbit coupling Fermi sheets at 0 K, with their orbits in a magnetic field, in our DFT code (3 atoms): 40 s on 16 vCPUs (Intel Xeon).", "r²SCAN phonons and their Hall coefficient, in our DFT code (3 atoms): 2,628 s on 32 vCPUs (Intel Xeon).", "PBEsol relaxation of the crystal, with a search for lower electronic states, in our DFT code (3 atoms): 27 s on 32 vCPUs (Intel Xeon).", "PBEsol phonons and their Hall coefficient, in our DFT code (3 atoms): 901 s on 32 vCPUs (Intel Xeon).", "RPBE relaxation of the crystal, with a search for lower electronic states, in our DFT code (3 atoms): 36 s on 32 vCPUs (Intel Xeon).", "RPBE phonons and their Hall coefficient, in our DFT code (3 atoms): 711 s on 32 vCPUs (Intel Xeon)."]}